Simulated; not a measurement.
{"formula": "CuCrHfS4", "space_group": "P2/m", "property": "magnetic ordering temperature, exchange couplings and magnons", "method": {"name": "r²SCAN fit to collinear orders' energies, with a classical Monte Carlo", "program": "The DFT code and UppASD 6.0.2", "known_error": "On insulators in our tests, it came within a quarter of the measured ordering temperature for 8 of 17, and was mostly too high."}, "notes": ["The couplings are from the energies of collinear orders, with the relaxed crystal held. 18 runs were made, in cells of up to 28 atoms. The k-meshes have 45 to 80 points.", "The magnons are from linear spin-wave theory without anisotropy.", "The Curie–Weiss temperature is much rougher than an ordering temperature, and can have the wrong sign where couplings compete.", "A coupling's neighbours are the number of such pairs that an atom of its first site has, on average.", "With the same couplings, quantum spins S would have mean-field and Curie–Weiss temperatures (S + 1)/S times as large as these classical ones.", "For Cr, Mn, Fe and Ni, r²SCAN's couplings are about 1.2 to 2.2 times too strong (judging by Alaei et al., arXiv:2504.15764). Classical spins order too low, which partly hides that in the temperature.", "The values leave out spin–orbit coupling.", "The remaining notes are on the crystal's structure and ground state.", "r²SCAN can choose the wrong magnetic order, or give one to a crystal that really has none."], "caution": "Some of these results are doubtful; see the notes after them.", "values": {"neel_temperature_K": 67, "mean_field_temperature_K": 110, "curie_weiss_temperature_K": 26, "model_keeps_the_order": true, "magnon_bandwidth_meV": 34, "fastest_magnon_speed_km_per_s": 5.9, "slowest_magnon_speed_km_per_s": 2.9, "mean_spins_with_what_they_induce_μB": {"Cr": 3.0}, "chief_couplings": [{"pair": "Cr–Cr", "distance_Å": 3.56, "neighbours": 2, "spins": "parallel", "J_meV": 10.2}, {"pair": "Cr–Cr", "distance_Å": 5.86, "neighbours": 2, "spins": "opposed", "J_meV": -0.7}, {"pair": "Cr–Cr", "distance_Å": 6.08, "neighbours": 2, "spins": "opposed", "J_meV": -0.3}, {"pair": "Cr–Cr", "distance_Å": 6.86, "neighbours": 4, "spins": "opposed", "J_meV": -0.24}, {"pair": "Cr–Cr", "distance_Å": 7.05, "neighbours": 4, "spins": "opposed", "J_meV": -2.0}, {"pair": "Cr–Cr", "distance_Å": 7.12, "neighbours": 2, "spins": "parallel", "J_meV": -1.4}]}, "structure": {"cell": {"a": 5.864, "b": 3.559, "c": 6.082, "beta": 91.62}, "sites": [["Cu", "1a", 0, 0, 0], ["Cr", "1d", 0.5, 0, 0], ["Hf", "1h", 0.5, 0.5, 0.5], ["S", "2m", 0.2542, 0, 0.3174], ["S", "2n", 0.2598, 0.5, 0.8403]], "relaxed_in": "r²SCAN", "starting_structure": "a calculated one from the Materials Project"}, "ground_state": {"method": "r²SCAN", "program": "dft", "energy_above_hull_meV_per_atom": 81, "magnetic_order": "antiferromagnetic"}, "notes_on_the_results": {"notes": ["They are fitted to E = −Σ J e·e over pairs of unit vectors, so a positive J favours parallel spins. There are 6 couplings, out to 7.1 Å, which take in those of longer bonds. The fit misses the energies by 0.34 meV per spin, where those energies span 30 meV per spin. So large a misfit could hide weak couplings that matter, so the results are rough.", "All of one atom's couplings add up to: Cr +28.5 meV. In such a sum each counts as positive where it favours this order. In the model, parallel spins lie 11 meV per spin above this order, with the structure held.", "In the model this order is stable against every small turn, so no spiral, canting or other order lies lower.", "The remaining notes are on the crystal's structure and ground state.", "The crystal lies 81 meV per atom above another structure of this formula, one from the Materials Project in space group Imma.", "Without a U, the gap in r²SCAN of a compound with moments on an open d shell can be several times too narrow."]}, "run_times": {"this_property": ["r²SCAN single point, 10 runs (14 atoms, 72 k-points, spin-polarised): 32 to 53 s each on 4 vCPUs (Intel Xeon), summing to 6.5 min.", "r²SCAN single point, 8 runs (spin-polarised): from 12 s (14 atoms, 80 k-points) to 26 s (28 atoms, 45 k-points) on 16 vCPUs (Intel Xeon), summing to 2.5 min.", "UppASD, classical Heisenberg Monte Carlo temperature scan with the model's ground state and spin waves (2 spins and 16 couplings per cell, supercells of some thousands of spins): 21 s on 16 vCPUs (AMD EPYC).", "Together these used 71 vCPU-minutes."]}}